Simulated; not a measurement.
{"material": "amorphous Sb₂₈Te₇₂", "nominal_atomic_percent": {"Sb": 28.0, "Te": 72.0}, "how_its_cells_were_made": "A learned potential (a NEP) cooled 6 melts of about 100 atoms (starting temperature 1200 K) at 0.7 to 2.1 K/ps, under 0.3 GPa, and another, PET-MAD, annealed them. VASP, in r²SCAN+rVV10 without spin, then relaxed each glass's atoms and volume at 0 K. The melts were cooled under a load, which was chosen to bring six trial glasses near their measured densities. So fast a quench leaves more disorder than a real glass has, and the composition may really crystallise or unmix.", "remarks": ["Some of these results are doubtful; see the notes after them."], "cell": "Number 2 of 5. One cell's values scatter about the glass's.", "atoms_in_the_cell": {"Sb": 28, "Te": 72}, "structure": {"method": "A learned potential's quench, last relaxed in r²SCAN+rVV10 by our DFT code.", "cubic_cell_side_angstrom": 15.271, "positions_angstrom": {"Sb": [[10.98, 1.81, 8.63], [13.18, 13.59, 0.18], [2.73, 13.75, 3.52], [4.11, 8.08, 13.59], [4.16, 11.14, 7.78], [14.09, 5.88, 8.38], [10.21, 7.77, 4.21], [13.08, 9.75, 7.44], [4.88, 15.03, 13.18], [10.27, 11.43, 13.41], [10.41, 12.26, 4.4], [0.01, 1.06, 4.86], [10.55, 4.38, 1.11], [6.93, 3.73, 10.74], [0.17, 8.63, 14.13], [12.77, 9.77, 1.42], [3.11, 1.92, 0.73], [1.37, 8.93, 10.34], [7.06, 1.01, 1.21], [9.56, 3.98, 5.71], [2.29, 3.96, 6.54], [7.05, 13.0, 10.74], [14.46, 3.22, 1.01], [8.05, 6.77, 13.59], [6.73, 6.15, 2.48], [7.39, 10.07, 1.23], [12.34, 1.52, 12.7], [10.82, 7.99, 10.65]], "Te": [[13.31, 9.27, 10.25], [11.15, 8.71, 13.48], [1.98, 0.52, 11.45], [9.25, 4.11, 13.78], [14.12, 13.73, 4.73], [13.7, 1.66, 10.02], [1.23, 6.73, 12.24], [5.06, 7.08, 8.52], [3.1, 5.51, 2.85], [1.79, 14.8, 6.5], [2.51, 13.38, 10.18], [0.69, 0.55, 2.17], [12.61, 10.45, 4.19], [15.0, 11.5, 0.8], [11.63, 5.2, 4.22], [8.35, 3.1, 2.53], [10.61, 4.58, 8.33], [0.45, 14.54, 14.18], [4.02, 13.26, 0.96], [9.14, 7.24, 1.39], [14.64, 4.18, 10.93], [5.86, 0.29, 10.55], [6.47, 12.66, 2.11], [2.02, 4.49, 0.28], [3.98, 11.36, 4.55], [6.42, 9.83, 13.78], [14.56, 13.12, 9.15], [9.08, 10.19, 10.42], [7.3, 13.51, 13.85], [4.48, 9.32, 10.2], [1.7, 8.29, 6.12], [4.18, 2.89, 3.2], [14.02, 7.19, 2.26], [1.67, 6.14, 8.42], [9.89, 14.13, 10.05], [8.55, 10.04, 7.51], [1.57, 10.16, 3.88], [0.98, 10.76, 12.46], [4.18, 4.26, 11.4], [15.27, 2.02, 13.77], [5.07, 0.01, 4.19], [4.35, 12.08, 11.88], [8.27, 10.46, 4.45], [14.21, 7.6, 5.85], [7.52, 6.51, 10.79], [4.21, 0.83, 6.76], [6.62, 12.52, 7.77], [6.58, 3.48, 7.96], [12.56, 13.04, 12.78], [10.6, 12.15, 7.28], [11.88, 1.78, 0.71], [5.36, 8.65, 2.48], [0.56, 11.01, 7.79], [10.62, 11.98, 0.92], [4.57, 5.34, 5.52], [4.86, 8.81, 6.31], [0.55, 4.71, 4.49], [2.48, 8.65, 0.56], [13.3, 5.76, 15.17], [9.67, 1.39, 11.26], [9.12, 0.15, 14.77], [5.52, 5.81, 14.56], [12.88, 14.23, 7.17], [12.08, 4.4, 12.38], [10.64, 7.96, 7.31], [7.86, 6.56, 5.22], [11.15, 1.45, 5.3], [14.23, 3.57, 6.74], [8.05, 0.92, 8.09], [2.83, 2.57, 9.71], [8.67, 0.25, 5.45], [5.72, 2.31, 14.29]]}}, "density": {"method": "The volume that VASP's r²SCAN+rVV10 gave after the learned potential's quench.", "known_error": "It was about 4% under the measured density in 32 chalcogenide glasses and films.", "g_per_cm3": 5.87}, "thermal_conductivity": {"method": "Calculated by the harmonic theory of Allen and Feldman, in r²SCAN+rVV10 without spin, by our plane-wave PAW DFT code. That relaxed the cell's atoms again at its volume, to 0.003 eV/Å, and found its force constants by perturbation theory, at 300 eV and Γ. They were interpolated to 4×4×4 wavevectors. The long-ranged forces of the Born charges are left out in this cell, and the levels there are smeared by 0.05 eV. A mode's diffusivity sums its couplings to the others by the heat flux, and we gave that sum's delta function a Gaussian's standard deviation of 0.26 meV, which is four spacings of the lower half of the modes. The modes have Bose–Einstein statistics, and the structure is frozen at every temperature. Anharmonicity, the long free paths of sound waves, any electrons' heat and a film's interfaces are left out.", "known_error": "It usually reads low, and it failed its check on changes. For about 35 chalcogenide glasses and films at room temperature, it gave a median of about 0.75 of the measured value, and 0.6 to 1.15 for eight in ten. Most bulk selenides read about 0.7, as did Ge₂Sb₂Te₅, the best-measured film, while one laboratory's films and two Te-rich glasses mostly read high. It followed the changes among bulk Ge–Ga–Se glasses, but among like tellurides it did worse than assuming none. Other temperatures are unchecked, and many such glasses soften or crystallise below 600 K.", "cautions": ["Some of these results are doubtful; see the notes after them."], "at_300_k_w_per_m_k": 0.157, "along_x_y_and_z_at_300_k_w_per_m_k": [0.144, 0.153, 0.174], "by_temperature_w_per_m_k": {"100 K": 0.148, "150 K": 0.153, "200 K": 0.155, "250 K": 0.157, "300 K": 0.157, "400 K": 0.158, "500 K": 0.158, "600 K": 0.158}, "notes_on_the_results": {"cautions": ["In this cell, some interpolated modes away from Γ are imaginary, and are left out.", "Its response to a field was very uneven, or off by over 10% by the program's estimate, so it was run again without the field."]}}, "notes_on_the_results": {"remarks": ["2 of the 6 melts showed Bragg peaks at first, and ended amorphous only when cooled again, faster.", "1 of the 6 melts ended with crystallites or stacked layers, and is left out."]}, "run_times": ["r²SCAN+rVV10 relaxation, perturbation theory with a field and Allen–Feldman sums in our DFT code (100 atoms): 3,945 s on 16 vCPUs (AMD EPYC).", "r²SCAN+rVV10 relaxation, perturbation theory and Allen–Feldman sums in our DFT code (100 atoms): 3,493 s on 16 vCPUs (AMD EPYC)."]}